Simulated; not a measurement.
{"formula": "MgV4S8", "space_group": "P-1", "property": "relaxed structure and formation energy", "method": {"name": "r²SCAN", "program": "dft", "known_error": "On compounds other than oxides and halides in our tests, it missed measured formation enthalpies by 0.06 eV per atom and volumes by 1.6% on average. Its competing phases and elements may have used any of our builds. Put on one zero, their energies agreed within 0.13 meV per atom in nine of ten, but about one magnetic run in fifty ended in another state."}, "notes": ["A learned potential took the relaxation's first steps, and DFT finished it. No distortion of lower symmetry was looked for, except any that an order of spins or orbitals brings, so the crystal may be unstable against one.", "The hull is built from a list of measured and predicted phases of these elements, in the same method. Most of those were relaxed by a learned potential and then loosely by DFT, which in a few left the potential's cell as it was.", "In our tests the cohesive energies of 22 transition metals missed by 0.4 eV per atom on average, and a compound carries its elements' errors in proportion.", "A label such as V1 counts that element's sites, in the structure's order.", "Through its 6 S, Mg shares faces with 2 V, and corners with 12 V. Through its 6 S, V1 shares edges with 6 V, and corners with 4 Mg. Through its 6 S, V2 shares a face with 1 Mg, edges with 6 V, and corners with 2 Mg.", "The formation energy is relative to hcp Mg, bcc V and orthorhombic S₈.", "r²SCAN can choose the wrong magnetic order, or give one to a crystal that really has none."], "caution": "Some of these results are doubtful; see the notes after them.", "values": {"formation_energy_eV_per_atom": -1.214, "energy_above_hull_meV_per_atom": 7, "cohesive_energy_eV_per_atom": 4.6, "band_gap_eV": 0.26, "gap_is_direct": false, "least_direct_gap_eV": 0.29, "density_g_per_cm3": 3.38, "volume_Å3_per_atom": 18.34, "magnetic_order": "ferromagnetic", "kind_of_order_is_decided_in_this_method": true, "net_moment_μB_per_formula_unit": 6.0, "dimensions_of_bonding": 3, "is_polar": false, "nearest_neighbours_Å": {"V–S": 2.32, "Mg–S": 2.56}, "neighbours": {"Mg": "6 S (2 at 2.56, 2 at 2.58 and 2 at 2.59 Å) [MgS₆ octahedron, angles 79 to 101°]", "V1": "6 S at 2.33 to 2.45 Å and 3 V (1 at 3.00, 1 at 3.07 and 1 at 3.10 Å) [VS₆ octahedron, angles 80 to 100°]", "V2": "6 S at 2.32 to 2.48 Å, 3 V (1 at 3.07, 1 at 3.10 and 1 at 3.17 Å) and 1 Mg at 3.14 Å [VS₆ octahedron, angles 80 to 100°]", "S1": "3 V (1 at 2.37, 1 at 2.41 and 1 at 2.48 Å) and 1 Mg at 2.58 Å", "S2": "3 V (1 at 2.32, 1 at 2.33 and 1 at 2.34 Å)", "S3": "3 V (1 at 2.33, 1 at 2.40 and 1 at 2.43 Å) and 1 Mg at 2.59 Å", "S4": "3 V (2 at 2.45 and 1 at 2.47 Å) and 1 Mg at 2.56 Å"}, "lowest_mixture_of_other_formulas": [{"formula": "V5S8", "space_group": "C2/m", "share_of_atoms": 0.75, "formation_energy_eV_per_atom": -1.2, "structure_is_from": "the Materials Project"}, {"formula": "MgS", "space_group": "Fm-3m", "share_of_atoms": 0.154, "formation_energy_eV_per_atom": -1.677, "structure_is_from": "the Materials Project"}, {"formula": "VS4", "space_group": "C2/c", "share_of_atoms": 0.096, "formation_energy_eV_per_atom": -0.657, "structure_is_from": "the Materials Project"}], "energy_above_that_mixture_meV_per_atom": 7}, "structure": {"cell": {"a": 6.712, "b": 6.751, "c": 6.907, "alpha": 102.5, "beta": 105.32, "gamma": 119.77}, "sites": [["Mg", "1a", 0, 0, 0], ["V", "2i", 0.2194, 0.7261, 0.5014], ["V", "2i", 0.2565, 0.2943, 0.5147], ["S", "2i", 0.192, 0.0254, 0.7208], ["S", "2i", 0.2111, 0.5485, 0.7561], ["S", "2i", 0.2924, 0.4737, 0.2612], ["S", "2i", 0.3142, 0.998, 0.3037]], "relaxed_in": "r²SCAN", "before_relaxation": {"source": "a calculated one from the Alexandria database", "space_group": "C2/m", "cell": {"a": 11.548, "b": 6.671, "c": 8.267, "beta": 132.11}, "sites": [["Mg", "2a", 0, 0, 0], ["V", "4h", 0, 0.28, 0.5], ["V", "4i", 0.2731, 0, 0.5044], ["S", "4i", 0.0081, 0, 0.6999], ["S", "4i", 0.4565, 0, 0.2457], ["S", "8j", 0.2234, 0.2548, 0.2694]]}}, "notes_on_the_results": {"notes": ["The crystal's relaxation began in space group C2/m with 13 atoms in the primitive cell, and didn't keep that symmetry.", "Another structure of this formula, one from the Materials Project in space group F-43m, lies 5 meV per atom above the crystal, which counts as a tie, and has nearly the same volume.", "The band gap is indirect, from the zone-boundary point k = (0, 0, 0.5) to a point near k = (0.24, −0.13, 0.11). Both edges of the gap belong to the majority spin. The least direct gap within one spin lies at the zone-boundary point k = (0, 0, 0.5). Here k is in the reciprocal axes of the conventional cell.", "Calculated moments can open a gap as narrow as this crystal's in one that is really a metal, as r²SCAN's do in TaSe₂, though a real gap may also be wider."]}, "run_times": {"relaxation_and_ground_state": ["The learned potential PET-OMat, first guess at the structure, which DFT may not use (13 atoms): 9 s on 4 vCPUs (Intel Xeon).", "r²SCAN single point (13 atoms, 45 k-points, spin-polarised): 15 s on 4 vCPUs (AMD EPYC).", "r²SCAN single point, 34 runs: from 8 s (26 atoms, 96 k-points, spin-polarised, light settings) to 56 s (26 atoms, 108 k-points, spin-polarised, light settings) on 16 vCPUs, summing to 14 min.", "r²SCAN relaxation, 5 runs (spin-polarised): from 17 s (13 atoms, 180 k-points, 2 steps) to 84 s (26 atoms, 96 k-points, 7 steps) on 16 vCPUs (AMD EPYC), summing to 3.7 min.", "r²SCAN single point with band energies, 2 runs (13 atoms, 180 k-points, spin-polarised): 18 s (bands at 22 k-points) and 27 s (bands at 262 k-points) on 16 vCPUs (AMD EPYC).", "Together these used 4.9 vCPU-hours."]}}